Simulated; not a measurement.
{"step": "Al(C2H5)Br* → Al(C2H5)* + Br*", "face": "γ-TiAl(110)", "about": "Part of a network of reactions for the thermal atomic layer deposition of TiAl on itself. The slab was cut from the crystal at rev-vdW-DF2's lattice (a = 2.808, c = 4.064 Å), and is 8.4 Å thick, with its lowest 57% of atoms held and Al outermost. Its indices are those of the usual four-atom cell, whose a is √2 times that one. In rev-vdW-DF2 it had the lowest surface energy, by only 1 to 3%, of 8 endings of 5 low-index faces that aren't polar, each in its smallest cell, at chemical potentials midway between those of the film's equilibria with its two neighbouring solids. In rev-vdW-DF2's tests of this slab with Cl, CO and an adatom, a finer k-mesh than the energies' moved an energy of adsorption by up to 0.02 eV (1.3%), a wider cell (where the site was the same) by 0.02 eV (1.4%), and more held layers by 0.09 eV (6.0%), where the percentages are of those energies' mean size. The film is taken to be this form of the crystal, though it may grow in another, or be amorphous. The clean slab has no moment in rev-vdW-DF2, but r²SCAN+rVV10 has a magnetic state that is 5 meV an atom lower, which isn't used.", "method": "Plane-wave PAW DFT in our DFT code. rev-vdW-DF2 made the structures and vibrations, from starts that learned potentials proposed, and r²SCAN+rVV10, optB88-vdW and RPBE are single points on those structures. optB88-vdW is close kin to rev-vdW-DF2, so their agreement shows little, and RPBE has no dispersion, so it binds large fragments too weakly. A star marks what is adsorbed. Each fragment is alone in its cell on a clean face, where a film that grows is crowded and rough. Energies are electronic, with no zero-point energy unless they say so. The slab is Al48Ti36, with its lowest 48 atoms held, in a cell of 1.37 nm² by 27.5 Å, with a dipole correction. Its k-mesh is 2×2 shifted for structures and 3×3 for energies, which are extrapolated from a Gaussian smearing of 0.2 eV. Each energy had a search for lower electronic states. rev-vdW-DF2's also tested for a magnet, and the other methods have spin only where it found one. Wavenumbers are with the slab held still, so by the reduced mass the stretch of a bond to one of its atoms is too low, by up to about half where that atom is much the lighter. Reactants and products are each at their lowest found, and apart, from runs that aren't among those timed here. Atoms count as bonded within 1.22 times the sum of their covalent radii plus 0.1 Å, and hollows of different stacking aren't told apart.", "search": "The learned potential PET-MAD began 18 scans and 40 guesses with the bonds half made, and refined the lowest, which it also tried at 24 other places. Another learned potential climbed from 32 copies of the lowest tops. DFT tried 4 of the lowest paths, and a lower one may exist. Moves between sites and conformers are taken to be faster than the step. One calculator jumped between all these structures, which is the likely cause of any warning on its trajectory's energy.", "known_errors": ["Against 15 barriers of small molecules on Ru, Rh, Ir and NiAl, derived from measurements (three are those of functionals that match molecular beams, one of them RPBE), the mean absolute error was 0.41 eV (46% of the mean size) in rev-vdW-DF2, 0.50 (55%) in r²SCAN+rVV10, 0.35 (39%) in optB88-vdW and 0.16 (18%) in RPBE. On average rev-vdW-DF2 put the 7 from the gas 0.56 eV (77%) too low, the 5 splittings on the surface 0.29 eV (31%) too low and the 3 recombinations 0.28 eV (22%) too high. In rev-vdW-DF2, 29 differences between them of over 0.2 eV (0.87 on average) were 58% off, and 86% had the right sign. So rev-vdW-DF2 missed our pass mark (0.2 eV and 25%, with differences under 50% off and 85% right in sign). RPBE met it. Trends between faces are barely tested. No measured case had a halogen, a precursor or a large ligand, or was on Mo or a silicide.", "In all 26 whole reactions that were checked against tabulated enthalpies (of metal halides, carbonyls and RuO₄), all four methods put the way from the gaseous precursor to the film too far uphill, by a mean 1.6 to 1.9 eV a molecule (47% to 57% of the mean size). Their spread doesn't show this error, and how it's shared among the steps is unknown.", "A random 162 steps were searched again on PET-MAD alone, about three times as hard and from another seed. In rev-vdW-DF2 its top was over 0.1 eV lower (about 14% of a typical barrier) in 24, and that much higher in 11. Only 10 of the lower ones were converged saddles that lead to the products, and those were at most 0.5 eV lower.", "As a test of the program alone, VASP made r²SCAN+rVV10 single points on the same structures for 1099 steps of smaller fragments without spin. Its barriers differed from our DFT code's by a mean 0.004 eV (0.6% of their mean size), and by at most 0.03."], "outcome": "The top is a saddle that was converged on DFT's forces, with a negative curvature along its mode. DFT relaxations from its two sides gave the structures before and after it. Those could stop at 0.05 eV/Å, so either may be a shelf and no true minimum.", "top_above_the_reactants_eV": {"rev-vdW-DF2": 0.09, "r²SCAN+rVV10": 0.12, "optB88-vdW": 0.09, "RPBE": 0.09, "range": "0.03 eV, of values near zero (0.03 eV without RPBE)"}, "reaction_energy_eV": {"rev-vdW-DF2": 0.09, "r²SCAN+rVV10": 0.11, "optB88-vdW": 0.1, "RPBE": 0.05, "range": "0.06 eV, of values near zero (0.02 eV without RPBE)", "signs": "agree"}, "rates": {"about": "By transition-state theory, at kT/h over the highest in free energy of the top and the two sides, with no tunnelling, diffusion or count of equivalent paths. Where two fragments meet, a constant is per site, and is to be multiplied by both coverages. The adsorbate's atoms vibrate harmonically on a rigid slab, with imaginary modes and those under 50 cm⁻¹ raised to that, which understates the entropy of what is loosely bound.", "°C": [200, 300, 400], "forward": {"rev-vdW-DF2_zero_point_change_to_the_top_eV": 0.0, "rev-vdW-DF2_prefactor_over_the_top_at_300_°C_per_s": "1.7e+12", "log10_rate_constant_per_s": {"rev-vdW-DF2": [11.2, 11.4, 11.5], "r²SCAN+rVV10": [11.0, 11.2, 11.4], "optB88-vdW": [11.2, 11.4, 11.6], "RPBE": [11.2, 11.4, 11.5], "range": [0.2, 0.2, 0.2], "range_without_RPBE": [0.2, 0.2, 0.2]}}, "backward": {"rev-vdW-DF2_zero_point_change_to_the_top_eV": 0.0, "rev-vdW-DF2_prefactor_over_the_top_at_300_°C_per_s": "9.0e+11", "log10_rate_constant_per_s": {"rev-vdW-DF2": [12.0, 12.0, 12.0], "r²SCAN+rVV10": [11.9, 11.9, 11.9], "optB88-vdW": [12.1, 12.1, 12.1], "RPBE": [11.5, 11.6, 11.6], "range": [0.6, 0.5, 0.5], "range_without_RPBE": [0.2, 0.2, 0.2]}}}, "in_rev-vdW-DF2": {"apart": {"Al(C2H5)Br*": "Al to 4 Al and 1 Ti; Br to 1 Al", "Al(C2H5)*": "Al to 4 Al and 1 Ti", "Br*": "Br to 2 Al"}, "along_the_path": {"before": {"eV_against_the_top_on_the_structures_mesh": -0.06, "parting_Al1–Br2_Å": 2.7, "bonded": "Al to 4 Al and 1 Ti; Br to 1 Al"}, "top": {"eV_against_the_top_on_the_structures_mesh": 0.0, "parting_Al1–Br2_Å": 3.34, "bonded": "Al to 4 Al and 1 Ti; Br to 1 Al"}, "after": {"eV_against_the_top_on_the_structures_mesh": -0.05, "parting_Al1–Br2_Å": 3.71, "bonded": "Al to 4 Al and 1 Ti; Br to 2 Al"}}, "at_the_top": {"bonds_to_the_slab_Å": {"Al1–Ti(s)": [2.59], "Al1–Al(s)": [2.81, 2.81, 2.9, 2.9], "Br2–Al(s)": [2.45]}, "own_bonds_Å": {"Al1–C3": 1.98, "C3–H4": 1.1, "C3–H5": 1.1, "C3–C6": 1.53, "C6–H7": 1.1, "C6–H8": 1.1, "C6–H9": 1.1}, "bader_charge_e": -0.8, "bader_charges_e": {"Al1": 0.66, "Br2": -0.77, "C3": -0.66, "H4": 0.0, "H5": -0.0, "C6": 0.03, "H7": -0.03, "H8": -0.02, "H9": -0.0}, "work_function_eV": {"clean": 4.29, "with_it": 4.47}, "d_band_centre_of_the_bonded_atoms_when_clean_eV": 1.13, "largest_move_of_a_slab_atom_Å": 0.2, "wavenumbers_cm-1": "29i 21 35 76 83 98 145 170 195 230 276 586 590 898 932 981 1157 1206 1362 1389 1438 1450 2914 2927 2958 2972 2981", "structure_Å": "Al1 0.00 0.00 1.26; Br2 -2.04 -2.37 2.43; C3 0.20 0.36 3.20; H4 -0.81 0.47 3.62; H5 0.62 -0.54 3.66; C6 1.06 1.59 3.53; H7 2.09 1.49 3.16; H8 0.65 2.51 3.08; H9 1.12 1.76 4.62; Ti(s) -0.05 -0.15 -1.32; Al(s) 2.11 -1.53 -0.01; Al(s) -2.18 -1.53 0.12; Al(s) 2.16 1.25 -0.03; Al(s) -2.16 1.27 -0.01"}}, "run_times": ["a search for a fragment's poses with the learned potential PET-MAD (93 atoms): 938 s on 16 vCPUs (Intel Xeon).", "a search for a step's saddles with the learned potential PET-MAD (93 atoms): 725 s on 16 vCPUs (AMD EPYC).", "rev-vdW-DF2 search for a saddle and its ends in our DFT code, with the learned potential PET-MAD choosing the steps, 2 runs (93 atoms): 714 to 1,014 s each on 16 vCPUs (AMD EPYC, Intel Xeon).", "rev-vdW-DF2 relaxation of a slab in our DFT code (84 atoms): 24 s on 16 vCPUs (AMD EPYC).", "rev-vdW-DF2 single point on a slab in our DFT code, with a search for lower electronic states, 3 runs (84 to 93 atoms): 22 to 315 s each on 16 vCPUs (AMD EPYC).", "r²SCAN+rVV10 single point on a slab in our DFT code, with a search for lower electronic states, 2 runs (84 to 93 atoms): 122 to 425 s each on 16 vCPUs (AMD EPYC, Intel Xeon).", "optB88-vdW single point on a slab in our DFT code, with a search for lower electronic states, 2 runs (84 to 93 atoms): 37 to 72 s each on 16 vCPUs (AMD EPYC).", "RPBE single point on a slab in our DFT code, with a search for lower electronic states, 2 runs (84 to 93 atoms): 27 to 118 s each on 16 vCPUs (AMD EPYC, Intel Xeon).", "searches for saddles and their ends with a learned potential, and not DFT (93 atoms): 18 s on one shared H100.", "rev-vdW-DF2 force constants of an adsorbate by finite differences in our DFT code, 2 runs (93 atoms): 764 to 1,042 s each on 16 vCPUs (Intel Xeon)."]}